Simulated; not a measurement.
{"formula": "Tl3VS4", "space_group": "I-43m", "property": "band gap under pressure", "method": {"name": "r²SCAN+rVV10, from cells of slightly less and more volume with the shape and atoms relaxed, at 0 K", "program": "dft", "known_error": "In our tests of r²SCAN on nine mostly stiff crystals without moments, the gap's dE/d ln V was on average 1.0 eV from the measured one and its dE/dP 7 meV per GPa, though a soft crystal's error per GPa can be many times that."}, "notes": ["The slopes leave out spin–orbit coupling, which can change them.", "The remaining notes are on the crystal's structure and ground state.", "The gap in r²SCAN+rVV10 is typically 20 to 30% too narrow, by our tests."], "values": {"gap_slope_with_pressure_meV_per_GPa": -63.0, "gap_slope_with_log_volume_eV": 1.88, "least_direct_gap_slope_with_log_volume_eV": 1.88, "hydrostatic_bulk_modulus_GPa": 29.9}, "structure": {"cell": {"a": 7.503}, "sites": [["Tl", "6b", 0, 0.5, 0.5], ["V", "2a", 0, 0, 0], ["S", "8c", 0.1657, 0.1657, 0.1657]], "relaxed_in": "r²SCAN+rVV10", "starting_structure": "a measured one from the Crystallography Open Database"}, "ground_state": {"method": "r²SCAN+rVV10", "program": "dft", "energy_above_hull_meV_per_atom": 0, "band_gap_eV": 2.11, "band_gap_with_spin_orbit_eV": 2.09, "magnetic_order": "none"}, "notes_on_the_results": {"notes": ["With 2% less and more volume (steps of 0.02 in ln V), and the shape and atoms relaxed, the pressure changes by +0.63 and −0.57 GPa, which is a bulk modulus of 29.9 GPa.", "The r²SCAN+rVV10 gap changes by −41 meV when squeezed and by +34 meV when stretched, so dE/d ln V is 1.88 eV and dE/dP is −63.0 meV per GPa.", "The gap stays direct, so the least direct gap has nearly the same slope."]}, "run_times": {"this_property": ["r²SCAN+rVV10 relaxation in a fixed cell, 3 runs (8 atoms, 6×6×6 k-mesh): from 15 s (1 step) to 27 s (3 steps) on 4 vCPUs (AMD EPYC), summing to 65 s.", "r²SCAN+rVV10 single point with band energies, 3 runs (8 atoms, 4×4×4 k-mesh, bands at 22 k-points): 11 to 12 s each on 4 vCPUs (AMD EPYC), summing to 34 s.", "Together these used 6.6 vCPU-minutes."]}}